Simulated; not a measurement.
{"formula": "Ag6MgF8", "space_group": "R-3", "property": "effective masses", "method": {"name": "r²SCAN without spin–orbit coupling or phonons, as the bare bands' conductivity masses, averaged over each edge's carriers at 300 K", "program": "The DFT code and BoltzTraP2 26.3.1"}, "notes": ["A carrier's mass is the harmonic mean over directions.", "The distance to the next band is the least at one k-point, among the states within 0.1 eV of the edge.", "Coordinates of k are in the reciprocal axes of the conventional cell.", "The remaining notes are on the crystal's structure and ground state.", "r²SCAN puts Cu's and Ag's filled d levels too high, so such a compound's gap is typically 1 to 2 eV too narrow, and can close."], "caution": "Some of these results are doubtful; see the notes after them.", "values": {"electron_mass_mₑ": 0.52, "electron_masses_by_direction_mₑ": {"in the ab plane": 0.49, "along c": 0.57}, "electron_density_of_states_mass_mₑ": 0.51, "effective_density_of_conduction_states_at_300_K_per_cm3": 9.2e+18, "conduction_bottom_at": "Γ", "distance_to_the_next_conduction_band_eV": 4.35, "hole_mass_mₑ": 14, "hole_masses_by_direction_mₑ": {"in the ab plane": 14, "along c": 15}, "hole_density_of_states_mass_mₑ": 23, "effective_density_of_valence_states_at_300_K_per_cm3": 2.7e+21, "valence_top_at": "zone-boundary point k = (0.5, 0, 0.5)", "distance_to_the_next_valence_band_eV": 0.0}, "structure": {"cell": {"a": 7.069, "c": 14.085}, "sites": [["Ag", "18f", 0.0004, 0.4228, 0.9063], ["Mg", "3a", 0, 0, 0], ["F", "6c", 0, 0, 0.3508], ["F", "18f", 0.0296, 0.7875, 0.9191]], "relaxed_in": "r²SCAN", "starting_structure": "a calculated one from the Alexandria database"}, "ground_state": {"method": "r²SCAN", "program": "dft", "energy_above_hull_meV_per_atom": 24, "magnetic_order": "none"}, "notes_on_the_results": {"notes": ["The gap of these bands, 1.05 eV, is well under HSE06's with spin–orbit coupling, 2.28, so their edges may be other states than the real ones, or have other shapes.", "A check of the slopes at some points suggests that the interpolation makes the holes about 9% too heavy."], "on_the_method": {"known_error": "We have no test on bands as narrow as its holes', whose masses depend strongly on the functional, and whose real carriers often hop as small polarons."}}, "run_times": {"this_property": ["r²SCAN single point with band energies (15 atoms, 50 k-points, bands at 60 k-points): 14 s on 4 vCPUs (AMD EPYC).", "r²SCAN single point with band energies, 4 runs (15 atoms, 50 k-points): from 11 s (bands at 105 k-points) to 24 s (bands at 320 k-points) on 16 vCPUs (AMD EPYC), summing to 67 s.", "BoltzTraP2, band interpolation and Boltzmann transport (15 atoms, 10 bands, 417 irreducible k-points): 13 s on 4 vCPUs (AMD EPYC).", "Together these used 20 vCPU-minutes."]}}